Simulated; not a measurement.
{"formula": "CrB2", "space_group": "R-3m", "property": "magnetic ground state among collinear orders", "method": {"name": "r²SCAN", "program": "dft", "known_error": "On metals of V to Ni other than oxides and halides in our tests, it told rightly whether a magnet has a net moment or is an antiferromagnet in 82 of 96, made strong magnets' net moments 14% too large on average, and gave moments to 13 of 22 that have no magnetic order. Its competing phases and elements may have used any of our builds. Put on one zero, their energies agreed within 0.13 meV per atom in nine of ten, but about one magnetic run in fifty ended in another state."}, "notes": ["The moments are spins alone, and a site's is that within a sphere whose radius is about 0.4 of its atom's shortest bond.", "r²SCAN puts the magnetic metals Cr, Fe and Co too low in energy beside many of their compounds, so one that has been made can seem unstable, most of all where that element is among its competing phases.", "Plain r²SCAN's moments in the antiferromagnetic metals that we tested were about right where the measured ones are large, but 1 to 2 μB too high where those are about 2 μB or less. Plain r²SCAN also gives moments, small or large, to many metals that have no magnetic order."], "caution": "Some of these results are doubtful; see the notes after them.", "structure": {"cell": {"a": 2.905, "c": 19.1}, "sites": [["Cr", "6c", 0, 0, 0.074], ["B", "6c", 0, 0, 0.1832], ["B", "6c", 0, 0, 0.3331]], "relaxed_in": "r²SCAN", "starting_structure": "a guess, made by putting other elements into another crystal's structure, and relaxing or resizing it with learned potentials"}, "values": {"magnetic_order": "antiferromagnetic", "kind_of_order_is_decided_in_this_method": false, "net_moment_μB_per_formula_unit": 0.0, "site_moments_μB": {"Cr": [0.31, -0.31]}, "list_of_orders": [{"order": "spins opposed in 2/3 of the Cr–Cr pairs at 2.90 Å and 1/3 at 3.92 Å", "energy_meV_per_magnetic_atom": -1.4}, {"order": "the ground state's order (spins opposed in 2/3 of the Cr–Cr pairs at 2.90 Å and 2/3 at 3.92 Å)", "energy_meV_per_magnetic_atom": -1.3}, {"order": "no moments", "energy_meV_per_magnetic_atom": 0}]}, "ground_state": {"method": "r²SCAN", "program": "dft", "energy_above_hull_meV_per_atom": 13}, "notes_on_the_results": {"notes": ["By their coarse meshes of k-points, the list's energies can be several meV off.", "The crystal lies 13 meV per atom above another structure of this formula, a measured one (COD 1510641) in space group P6/mmm.", "The magnetic order is undecided, since the lowest states are too close to rank with confidence. The values are for one of them. Spins are parallel out to 2.83 Å, and opposed in 2/3 of the Cr–Cr pairs at 2.90 Å and in 2/3 at 3.92 Å. The spins form alternating (110) layers, 1.5 Å apart. DFT often gives a metal weak moments that the real one lacks, so this one's may not be real.", "This is the lowest state found from 15 collinear starts. The list's distances and energies, per Cr, are from rougher runs with fewer k-points, on the structure relaxed from parallel spins. With the two compared states relaxed and with the full k-points, this state lies 1.9 meV per Cr below the state without moments."]}}